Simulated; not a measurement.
{"fragment": "Si2Cl6", "formula": "Si2Cl6", "covered_by": "CH2CHCH2*, 6 in the cell, or 3.8 a nm²", "face": "PtSi(011)", "about": "Part of a network of reactions for the thermal atomic layer deposition of PtSi on itself. The slab was cut from the crystal at rev-vdW-DF2's lattice (a = 5.657, b = 3.626, c = 5.967 Å), and is 8.2 Å thick, with its lowest 50% of atoms held and Si outermost. In rev-vdW-DF2 it had the lowest surface energy of 37 endings of 9 low-index faces that aren't polar, each in its smallest cell, at chemical potentials midway between those of the film's equilibria with its two neighbouring solids. In rev-vdW-DF2's tests of this slab with Cl, CO and an adatom, a finer k-mesh than the energies' moved an energy of adsorption by up to 0.02 eV (1.4%), and more held layers by 0.11 eV (9.7%), where the percentages are of those energies' mean size.", "method": "Plane-wave PAW DFT in our DFT code. rev-vdW-DF2 made the structures and vibrations, from starts that learned potentials proposed, and r²SCAN+rVV10, optB88-vdW and RPBE are single points on those structures. optB88-vdW is close kin to rev-vdW-DF2, so their agreement shows little. RPBE has no dispersion, so it binds large fragments too weakly, to the slab and to each other. A star marks what is adsorbed. Energies are electronic, with no zero-point energy unless they say so. PET-MAD ran with D3 dispersion. The slab is Pt48Si48, with its lowest 48 atoms held, in a cell of 1.58 nm² by 30 Å, with a dipole correction. Its k-mesh is 2×2 shifted for structures and 2×2 shifted for energies, which are extrapolated from a Gaussian smearing of 0.2 eV. Each energy had a search for lower electronic states. rev-vdW-DF2's also tested for a magnet, and the other methods have spin only where it found one. In a bond or a structure the slab's atoms are marked (s) and the layer's (l), and z is from the slab's highest atom under the layer alone. Atoms count as bonded within 1.22 times the sum of their covalent radii plus 0.1 Å, and hollows of different stacking aren't told apart. Wavenumbers are with the slab held still, so by the reduced mass the stretch of a bond to one of its atoms is too low, by up to about half where that atom is much the lighter. The layer is held still too, so the stretch of a heavy atom's bond to one of its light atoms can be several times too low. The layer's copies are spectators, and whatever the equation names is added to them. Every structure has that same count, which stay whole on the slab but are arranged anew, and its energy is taken against the layer alone, as its own search arranged it, which needn't be the lowest way. What is added can squeeze the spectators into the rest of a small cell, which can cost more than on a wide face at this coverage. Only a metal atom that is added, bare or in a complex, may bond to spectators, and not if one of its ligands is their like. Any other bond to one counts as another species, and so as another step. Whether such a layer would form, or last at a process's temperature, isn't tested here.", "the_layer_alone_in_rev-vdW-DF2": {"copies_by_their_bonds": {"C to 1 Si": 4, "C to 1 Pt; C to 1 Si (×2)": 2}}, "known_errors": ["Against 9 binding energies of H, O and small molecules on Ru, Rh and Ir, derived from measurements, the mean absolute error was 0.33 eV (29% of the mean size) in rev-vdW-DF2, 0.49 (43%) in r²SCAN+rVV10, 0.33 (29%) in optB88-vdW and 0.29 (25%) in RPBE. In rev-vdW-DF2, all of them were too strong. RPBE's error is mostly that of NH₃ and two alkanes, which it binds too weakly or not at all. In rev-vdW-DF2, 7 differences between them of over 0.2 eV (0.61 on average) were 25% off, and 100% had the right sign. So rev-vdW-DF2 missed our pass mark (0.2 eV and 25%, with differences under 50% off and 85% right in sign). Trends between faces are barely tested. No measured case had a halogen, a precursor or a large ligand, or was on Mo or a compound.", "That check is of clean faces. Among spectators only two values were checked, water's binding among O on Ru and CO's barrier to burning among O on Rh (with 0.44 of a layer, against the measured 0.5), and the mean absolute error was 0.18 eV (20% of the mean size) in rev-vdW-DF2, 0.33 (37%) in r²SCAN+rVV10, 0.18 (21%) in optB88-vdW and 0.27 (30%) in RPBE. These are too few for a pass.", "A lower arrangement may exist. A fragment that is no step's reactant has seldom had such a start.", "Of 161 random states and tops on covered faces, a search twice as long from another seed found one lower by over 0.1 eV for 29 (18%), by 1.12 eV at most, and only a higher one for 25. It found one for 1 of the 2 that had none.", "In 14 random cases with no spin in the narrower cells, VASP's r²SCAN+rVV10 gave the saddles' heights over their two ends within 0.008 eV of this program's on average (1.0% of their mean size), and 0.04 eV at worst."], "search": "The learned potential PET-MAD relaxed 56 starts, and then 32 changes to the lowest. The starts brought the free molecule down onto the layer or into a hole in it, or took its poses from the clean face, so a lower form may lie behind a barrier. Some were set aside, as two spectators came within bonding distance (1 start); one of the slab's atoms left its site (1 start). Another learned potential relaxed the lowest again. DFT relaxed 4 of the proposed structures.", "reaction": "Si2Cl6(g) → Si2Cl6*", "its_energy_eV": {"covered": {"rev-vdW-DF2": -0.61, "r²SCAN+rVV10": -0.66, "optB88-vdW": -0.86, "RPBE": 0.46, "range": "1.32 eV, 204% of their mean size (0.25 eV without RPBE)", "signs": "differ, but only by RPBE's"}, "clean": {"rev-vdW-DF2": -0.51, "r²SCAN+rVV10": -0.57, "optB88-vdW": -0.67, "RPBE": 0.34}}, "rise_from_the_clean_face_eV": {"rev-vdW-DF2": -0.1, "r²SCAN+rVV10": -0.09, "optB88-vdW": -0.19, "RPBE": 0.11, "range": "0.30 eV, 245% of their mean size (0.10 eV without RPBE)", "signs": "differ, but only by RPBE's"}, "in_rev-vdW-DF2": {"bonded": "it lies clear of the slab", "bonded_on_the_clean_face": "no bond to the slab", "bonds_to_the_slab_Å": "none, and the nearest contact is 3.88 Å", "own_bonds_Å": {"Cl1–Si2": 2.05, "Si2–Cl3": 2.05, "Si2–Cl4": 2.05, "Si2–Si5": 2.35, "Si5–Cl6": 2.05, "Si5–Cl7": 2.05, "Si5–Cl8": 2.05}, "bader_charge_e": -0.02, "bader_charges_e": {"Cl1": -0.71, "Si2": 2.14, "Cl3": -0.72, "Cl4": -0.72, "Si5": 2.15, "Cl6": -0.72, "Cl7": -0.72, "Cl8": -0.72}, "work_function_eV": {"the_layer_alone": 4.15, "with_it": 4.15}, "wavenumbers_cm-1": "11 19 22 27 31 37 51 64 75 116 118 128 165 168 198 199 228 328 432 562 563 571 578 590", "to_the_nearest_spectators_Å": ["Cl7–H(l) 2.86", "Cl3–H(l) 2.94", "Cl4–H(l) 2.95"], "structure_Å": "Cl1 0.00 0.00 7.54; Si2 0.57 -0.44 5.63; Cl3 1.80 -2.08 5.66; Cl4 -1.09 -0.87 4.50; Si5 1.64 1.43 4.70; Cl6 0.57 3.10 5.23; Cl7 1.70 1.27 2.65; Cl8 3.55 1.59 5.42; H(l) 0.91 -1.36 1.85; H(l) 3.86 -1.14 3.79; H(l) -3.98 -0.98 3.94"}, "run_times": ["a search for a fragment's layers with the learned potential PET-MAD (208 atoms): 12,442 s on 16 vCPUs (AMD EPYC).", "anneals by molecular dynamics, and relaxations with a learned potential, and not DFT (144 atoms): 141 s on one shared H100.", "relaxations with a learned potential, and not DFT, 2 runs (144 to 152 atoms): 2 to 5 s each on one shared H100.", "rev-vdW-DF2 relaxation of a slab in our DFT code, 8 runs (144 to 152 atoms): 504 to 2,047 s each on 16 vCPUs (AMD EPYC, Intel Xeon).", "rev-vdW-DF2 single point on a slab in our DFT code, with a search for lower electronic states, 4 runs (144 to 152 atoms): 59 to 617 s each on 16 vCPUs (AMD EPYC, Intel Xeon).", "a search for a fragment's poses with the learned potential PET-MAD (104 atoms): 710 s on 16 vCPUs (AMD EPYC).", "a search for a fragment's poses among spectators with the learned potential PET-MAD (152 atoms): 1,078 s on 16 vCPUs (Intel Xeon).", "r²SCAN+rVV10 single point on a slab in our DFT code, with a search for lower electronic states, 2 runs (144 to 152 atoms): 354 to 520 s each on 16 vCPUs (Intel Xeon).", "optB88-vdW single point on a slab in our DFT code, with a search for lower electronic states, 2 runs (144 to 152 atoms): 85 to 123 s each on 16 vCPUs (Intel Xeon).", "RPBE single point on a slab in our DFT code, with a search for lower electronic states, 2 runs (144 to 152 atoms): 83 to 107 s each on 16 vCPUs (Intel Xeon).", "rev-vdW-DF2 force constants of an adsorbate by finite differences in our DFT code, 2 runs (152 atoms): 888 to 1,015 s each on 16 vCPUs (Intel Xeon)."]}